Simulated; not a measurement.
{"solid": "Ti3Si", "about": "A crystal that was tested as a rival to conductors in their atomic layer deposition. It may be unstable, or no solid at these temperatures. It was relaxed from a database's structure, with no shaking. No other forms were searched, so this needn't be the lowest or the usual one.", "method": "Plane-wave PAW DFT, with no Hubbard U or spin–orbit coupling. rev-vdW-DF2 made the structures, and the other functionals are single points on those. Each energy had a search for lower electronic states, and is extrapolated to no smearing. optB88-vdW is close kin to rev-vdW-DF2, so their agreement shows little, and RPBE has no dispersion, which leaves layered and molecular crystals strained or unbound. Every functional's thermal terms come from rev-vdW-DF2's harmonic phonons (by phonopy), at a fixed volume, with no electronic, magnetic or configurational entropy. Melting, sublimation and other changes of phase are ignored.", "lab_check": "Against 26 measured enthalpies of formation of silicides and aluminides, the mean absolute error was 0.032 eV an atom (5.9% of the mean size) in rev-vdW-DF2, 0.046 (8.6%) in r²SCAN+rVV10, 0.049 (9.1%) in optB88-vdW and 0.026 (4.8%) in RPBE. In rev-vdW-DF2, 226 differences between them of over 0.1 eV an atom (0.29 on average) were 15% off, and 100% had the right sign. So rev-vdW-DF2 met our pass mark (0.07 eV an atom and 15%, with differences under 50% off and 85% right in sign). Other solids weren't checked.", "formation_in_eV_an_atom": {"from": "solid Ti and solid Si", "static_energy": {"rev-vdW-DF2": -0.491, "r²SCAN+rVV10": -0.549, "optB88-vdW": -0.46, "RPBE": -0.493}, "agreement_on_that": "The methods agree on the sign, and range over 0.09 eV an atom, or 18% of their mean.", "enthalpy_at_298_K": {"rev-vdW-DF2": -0.491, "r²SCAN+rVV10": -0.548, "optB88-vdW": -0.46, "RPBE": -0.493}, "free_energy_at_200_°C": {"rev-vdW-DF2": -0.483, "r²SCAN+rVV10": -0.541, "optB88-vdW": -0.452, "RPBE": -0.485}, "free_energy_at_300_°C": {"rev-vdW-DF2": -0.482, "r²SCAN+rVV10": -0.539, "optB88-vdW": -0.451, "RPBE": -0.483}, "free_energy_at_400_°C": {"rev-vdW-DF2": -0.48, "r²SCAN+rVV10": -0.537, "optB88-vdW": -0.449, "RPBE": -0.482}}, "in_rev-vdW-DF2": {"space_group": "P4_2/n (86)", "volume_in_Å³_an_atom": 16.1, "shortest_distances_in_Å": {"Si–Ti": 2.55, "Ti–Ti": 2.704}, "structure": {"cell": {"a_Å": 10.105, "b_Å": 10.105, "c_Å": 5.046, "alpha": 90.0, "beta": 90.0, "gamma": 90.0}, "fractional_positions": "Ti 0.6822 0.2171 0.9973; Ti 0.3178 0.7829 0.9973; Ti 0.2829 0.1822 0.4973; Ti 0.7171 0.8178 0.4973; Ti 0.8178 0.2829 0.5027; Ti 0.1822 0.7171 0.5027; Ti 0.2171 0.3178 0.0027; Ti 0.7829 0.6822 0.0027; Ti 0.5279 0.6421 0.7178; Ti 0.4721 0.3579 0.7178; Ti 0.8579 0.0279 0.2178; Ti 0.1421 0.9721 0.2178; Ti 0.9721 0.8579 0.7822; Ti 0.0279 0.1421 0.7822; Ti 0.6421 0.4721 0.2822; Ti 0.3579 0.5279 0.2822; Ti 0.5811 0.1064 0.4673; Ti 0.4189 0.8936 0.4673; Ti 0.3936 0.0811 0.9673; Ti 0.6064 0.9189 0.9673; Ti 0.9189 0.3936 0.0327; Ti 0.0811 0.6064 0.0327; Ti 0.1064 0.4189 0.5327; Ti 0.8936 0.5811 0.5327; Si 0.5419 0.7051 0.2120; Si 0.4581 0.2949 0.2120; Si 0.7949 0.0419 0.7120; Si 0.2051 0.9581 0.7120; Si 0.9581 0.7949 0.2880; Si 0.0419 0.2051 0.2880; Si 0.7051 0.4581 0.7880; Si 0.2949 0.5419 0.7880"}, "phonons": {"atoms_in_the_supercell": 64, "highest_in_cm⁻¹_with_no_LO–TO_splitting": 397, "zero_point_energy_in_eV_an_atom": 0.043, "entropy_at_298_K_in_J/K_a_mole_of_formula_units": 104.8}}, "moments_in_μB": {"r²SCAN+rVV10": {"largest_on_an_atom": 0.66, "net_a_formula_unit": 0.0}}, "doubts": ["Only collinear magnetic orders that fit this cell were searched."], "run_times": ["rev-vdW-DF2 relaxation of a crystal (32 atoms): 23 s on 16 vCPUs (AMD EPYC).", "rev-vdW-DF2 single point, with a search for lower electronic states (32 atoms): 60 s on 16 vCPUs (AMD EPYC).", "r²SCAN+rVV10 single point, with a search for lower electronic states (32 atoms): 576 s on 16 vCPUs (AMD EPYC).", "optB88-vdW single point, with a search for lower electronic states (32 atoms): 63 s on 16 vCPUs (AMD EPYC).", "RPBE single point, with a search for lower electronic states (32 atoms): 60 s on 16 vCPUs (AMD EPYC).", "rev-vdW-DF2 forces for phonopy's finite displacements, in the DFT code (64 atoms): 217 s on 16 vCPUs (AMD EPYC)."]}